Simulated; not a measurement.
{"formula": "Tl3Nd2NpS6", "space_group": "C2/m", "property": "band gap", "method": {"name": "HSE06, without phonons or spin–orbit coupling", "program": "Our DFT code (and our DFT code for the ground state's spin–orbit coupling)", "known_error": "We have no test on such magnets, and in our tests on four magnetic dioxides of actinides HSE06 missed the measured gap by 0.3 eV on average."}, "notes": ["Whether the gap is direct is judged in the zone of the magnetic cell, which is twice as large as the crystal's primitive cell and folds its bands.", "Real 4f levels can lie within the gap, and absorb light below it.", "Spin–orbit coupling, which is left out, splits a partly filled f shell, and may change this gap markedly.", "The remaining notes are on the crystal's structure and ground state.", "Nd is calculated as trivalent, with its 4f electrons held in the core, so their moment and levels are left out. Its PAW file is pslibrary's, regenerated with an added f projector that was set by agreement with VASP.", "A partly filled 5f shell has several states in r²SCAN, and a calculation can end in one that is up to 0.1 eV per atom above the lowest, with another gap and another ranking of the magnetic orders.", "The ground state's moments on neptunium are the spins alone, without the orbital moments that spin–orbit coupling brings. The real moments on neptunium, and their order, may be quite different, or they may vanish.", "r²SCAN puts the filled 5f levels of neptunium too high and the empty ones too low, so the real gap may be much wider than r²SCAN's.", "r²SCAN+rVV10 can choose the wrong magnetic order, or give one to a crystal that really has none."], "values": {"band_gap_eV": 2.32, "gap_type": "direct", "least_direct_gap_eV": 2.32, "band_gap_with_spin_orbit_eV": null}, "structure": {"cell": {"a": 7.163, "b": 12.407, "c": 7.787, "beta": 107.86}, "sites": [["Tl", "2a", 0, 0, 0], ["Tl", "4g", 0, 0.3328, 0], ["Nd", "4h", 0, 0.1666, 0.5], ["Np", "2d", 0, 0.5, 0.5], ["S", "4i", 0.2388, 0, 0.7065], ["S", "8j", 0.2335, 0.335, 0.7055]], "relaxed_in": "r²SCAN+rVV10", "starting_structure": "a calculated one from the Alexandria database"}, "ground_state": {"method": "r²SCAN+rVV10", "program": "Our DFT code, and our DFT code for spin–orbit coupling", "energy_above_hull_meV_per_atom": 0, "band_gap_eV": 1.42, "band_gap_with_spin_orbit_eV": 1.23, "magnetic_order_without_4f_moments": "antiferromagnetic"}, "notes_on_the_results": {"notes": ["HSE06 with spin–orbit coupling isn't set up here for magnets. The change that the coupling makes in r²SCAN+rVV10 would leave a gap of 2.13 eV, but what it does to this partly filled shell there needn't hold in HSE06.", "The remaining notes are on the crystal's structure and ground state.", "The earlier builds can't add it with PAW files that hold 4f electrons in the core. The runs started from the ground state's moments, but not from its filling of the f orbitals, and may have ended in another. The two runs' gaps are 1.27 eV with the coupling and 1.46 eV without it, and the gap that is given adds that change to the ground state's own. The run with the coupling was started afresh, and also from the state without it. The starts ended within 0.1 meV per atom of each other, and the first is given. The spins' common axis was held where it started, and another may be lower in energy."]}, "run_times": {"this_property": ["Our DFT code, HSE06 single point with band energies, 2 runs (24 atoms, 12 k-points, bands at 5 k-points, spin-polarised): 5.4 to 7.5 min each on 32 vCPUs (AMD EPYC).", "Our DFT code, PBEsol+U single point, with its SCF unconverged (24 atoms, 4 k-points, spin-polarised): 40 s on 4 vCPUs (AMD EPYC).", "Our DFT code, PBEsol+U single point, 2 runs (24 atoms, 4 k-points, spin-polarised): 14 to 96 s each on 4 vCPUs (AMD EPYC).", "Our DFT code, PBEsol+U search for the lowest filling of the orbitals (24 atoms, 4 k-points, spin-polarised, light settings): 23 s on 4 vCPUs (AMD EPYC).", "Together these used 7.1 vCPU-hours."]}}